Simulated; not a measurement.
{"formula": "La4O", "space_group": "Pm-3m", "property": "optical response and colour of a metal", "method": {"name": "r²SCAN+rVV10", "program": "dft", "known_error": "In our tests on 21 metals, its reflectance near 633 nm missed the measured one by 4 percentage points in the median, but by 19 to 28 in copper, TiN and AuAl₂, and in an earlier test by 38 in VN."}, "notes": ["The spectrum is that of independent particles, without local fields or spin–orbit coupling. The free electrons' damping isn't calculated, but taken as 0.1 eV. The transitions between bands are smeared by 0.1 eV, and their lifetimes, which would smooth peaks and dips, are left out.", "A reflectance is a flat surface's at normal incidence, and the colour is that of its mirror reflection in daylight. They and ε are means over polarisations. The film is free-standing and has that mean ε, and the sunlight is AM1.5G. The sphere is far smaller than the wavelength, and a value for a range is a mean over photon energy.", "These are the figures of the magnetic order that is given, and can change much with that order. The plasma energy and colour can be far off if the moments are false. r²SCAN+rVV10 misplaces the f levels of La, so the transitions from or to them are unreliable.", "The lowest plasmon is taken as the first energy at which ε₁ rises through zero with an ε₂ under 2, or under 5 if that zero is sharp. The strongest peak of energy loss can lie far higher."], "caution": "The crystal's structure or ground state is in some doubt; see the notes after the results.", "structure": {"cell": {"a": 5.167}, "sites": [["La", "1a", 0, 0, 0], ["La", "3c", 0, 0.5, 0.5], ["O", "1b", 0.5, 0.5, 0.5]], "relaxed_in": "r²SCAN+rVV10", "starting_structure": "a calculated one from the Alexandria database"}, "values": {"unscreened_plasma_energy_of_free_electrons_eV": 4.77, "lowest_plasmon_eV": 7.39, "interband_onset_eV": null, "reflectance_percent": {"450 nm": 71, "550 nm": 70, "633 nm": 73, "650 nm": 74}, "permittivity_at_633_nm": {"ε1": -16, "ε2": 15}, "interband_ε2": {"0.5 eV": 79, "0.75 eV": 53, "1 eV": 50, "1.25 eV": 42, "1.5 eV": 28, "2 eV": 15, "3 eV": 6.0, "5 eV": 2.9}, "plasmonic_quality_−ε1/ε2_at_633_nm": 1.0, "colour_CIELAB": {"L*": 87, "a*": 1, "b*": -1, "C*": 1}, "sunlight_absorbed_by_an_opaque_piece_percent": 25, "daylight_through_a_10_nm_film_percent": 25, "absorption_of_a_small_sphere_in_water_um2_per_um3": {"400 to 700 nm": 16, "700 to 1350 nm": 3.0}, "mean_interband_ε2_from_800_to_2500_nm": 48}, "ground_state": {"method": "r²SCAN+rVV10", "program": "dft", "energy_above_hull_meV_per_atom": 18, "magnetic_order": "ferromagnetic", "kind_of_order_is_decided_in_this_method": false}, "notes_on_the_results": {"notes": ["With the transitions between bands, the lowest plasmon lies at 7.39 eV, where the mean ε₁ rises through zero and ε₂, with the free electrons' part, is 1.8.", "The mean ε₂ of the transitions between bands is already over 1 at 0.3 eV, the lowest energy that is looked at, so no onset is given. A clear window, in which it stays under 1 just above the plasmon, is looked for only where the plasmon lies under 5 eV.", "Between 0.5 and 5 eV, a small sphere of it in water absorbs with its most prominent peak at 4.92 eV, where its cross-section for each volume is 161 μm² per μm³ and ε is −2.6 + 3.0i. The sphere's plasmon needs ε₁ near −3.5 and a small ε₂.", "The remaining notes are on the crystal's structure and ground state.", "DFT often gives a metal weak moments that the real one lacks, so this one's may not be real."]}, "run_times": {"this_property": ["r²SCAN+rVV10 single point with independent-particle optics (5 atoms, 686 k-points, 87 empty bands, spin-polarised): 4.2 min on 4 vCPUs (AMD EPYC)."]}}